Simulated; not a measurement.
{"film": "amorphous In–Ga–Zn oxide (In:Ga:Zn = 1:3:6)", "defect": "one H in an oxygen vacancy", "series": "Single H atoms in oxygen vacancies in amorphous In–Ga–Zn oxide (In:Ga:Zn = 1:3:6), from site to site", "method": "Plane-wave PAW DFT in our DFT code, at the one k-point (¼, ¼, ¼) and at the film's own fixed lattice. r²SCAN found the structures, with the middle of a smooth cutoff at 330 eV in the searches and then at 540 eV. HSE06, DD-PBE0 and HISS are single points at those structures, at 510 eV. DD-PBE0 has 1/ε∞ = 0.288 of exact exchange, by the film's calculated ε∞, and HISS is a double range-separated hybrid. An even number of electrons was relaxed without spin, and then tested for a lower magnetic state in r²SCAN, but in the hybrids only at saddles with a narrow gap. \"HSE06, relaxed\" is no single point, but has each structure converged again in HSE06. At each charge DFT relaxed starting structures about the site, and for a full shell that stayed there a learned potential proposed more. The lowest form at the site was taken, which needn't be the lowest in the cell. Where hops were searched, it then settled, step by step, into any lower minimum that it reaches with its electrons kept, either over less than 0.2 eV or, if that minimum is no hop away, by a way no higher than its lowest hop. Values are for the settled form unless they say otherwise. Only forms with the H on metal were searched, and a hydroxyl beside trapped electrons may lie lower. Further electrons count as the defect's if a metal within 4.2 Å of the H has a good share of them, so their trap may be a new bond beside it. Some starts at −1 moved metals or an O by 1 to 3 Å to make room for one, and how fast such a form arises is unknown. The learned potential followed up only the first round of those starts, and only where that gave a new or lower form. A formation energy has the Fermi level at the conduction edge, counts O from ½O₂ and H from ½H₂ at rest, and has Kumagai and Oba's correction for a charge's images. A level (q/q′) is the Fermi level at which those charges tie. Levels are counted from the same method's conduction edge in the perfect cell, with its atoms at rest, so a negative one is in the gap and a positive one in the band. That edge is at Γ, from a 2×2×2 mesh. Electrons that spread over more than a quarter of the atoms are the band's, and give no value. Atoms' shares and charges, lengths and harmonic wavenumbers are r²SCAN's. A free energy adds the ideal gas and three modes for each atom that comes or goes, and no other change in the film's vibrations or edges. To see whether the glass itself had relaxed, each full shell's form was undone, with any missing O put back in the best of up to 25 holes. A form one hop away wasn't, and may include such a gain. It's the end of one of the lowest few hops, and others may end lower. In, Ga and Zn count as bonded to O within 2.65, 2.35 and 2.5 Å, and to H within 2.45, 2.2 and 2.25. A bond to O is broken or made if it passes that by 0.15 Å on both sides. Coordinates are in Å from the O, the vacant site, the H or the middle of two H.", "film's_making": "The film is modelled by 8 cubic, periodic and stoichiometric cells of 154 atoms, with no surface and no hydrogen of their own. A learned potential cooled each from a melt, at 10 K/ps from 1,900 to 700 K, at no pressure. r²SCAN relaxed the cells to zero pressure, though a cube keeps a shear stress of about 1 GPa, and aged them: it put a vacancy (neutral, and +2) or a proton at each O, or a hydride beside each metal atom, relaxed, undid that and relaxed again, and kept any form that was over 0.04 eV lower with no O–O or metal–metal bond. A wider search can still find lower ones. A sputtered or ALD film isn't made so, and its structure may differ.", "known_errors": "At 34 sites r²SCAN's search was repeated with twice the effort and another seed. Of their 60 forms, 49 kept their energy within 0.05 eV. Seven came out lower, by up to 0.4 eV (about 30% of r²SCAN's gap), and four higher, by up to 0.75. Forms in five compositions were relaxed again in cells eight times as large, in r²SCAN at the lower cutoff and with no new search. Some bare vacancies then gave their electrons to the band, and fell by 0.4 to 1.5 eV (30% of r²SCAN's gap or more), so the small cell can hold forms that a film wouldn't. They were all three neutral ones whose filled level lay within 0.3 eV of the conduction edge, three of 13 from there to 0.7, and seven of nine at +1 within 0.6, but none of 13 deeper forms. With electrons kept at the defect, 39 levels moved by 0.05 eV (root mean square; 4% of that gap), and 81 formation energies by 0.06, but 20 others, in which more than five atoms move over 0.5 Å, by 0.18 (15%). At the same structures, 16 r²SCAN levels differed in VASP by 0.04 eV, and 40 formation energies by 0.07 (root mean squares; 3 and 5% of the gap). From each method's conduction edge, 29 levels lay on average 0.57 eV higher in r²SCAN than in the RPA with G₀W₀'s edge, and 0.40 higher in HSE06 (19 and 14% of G₀W₀'s gap). DD-PBE0's and HISS's differed from the RPA's by 2 and 5% of it (root mean squares), though their gaps are 17% wider. Those tests were made before starts that rearrange the film were added at −1. With about twice the starts, that form's energy then stayed within 0.05 eV at 11 of 16 sites, fell at two, by up to 0.7 eV (about half of r²SCAN's gap), and rose at three, by up to 0.5. In cells eight times as large, 20 forms with two electrons trapped beside one H were relaxed again too. Five of the nine whose filled level lay over r²SCAN's conduction edge or within 0.3 eV of it gave them to the band, but none of 11 deeper ones. With their electrons kept, their levels moved by 0.05 eV (root mean square; 3% of r²SCAN's gap). ", "lab_check": "We found no measured thermodynamic level or formation energy of this defect in an amorphous film, so those and their trends with composition are unchecked. In crystalline ZnO, r²SCAN makes H on an O site a shallow donor, as is observed. Five of hydrogen's harmonic wavenumbers in crystalline ZnO and In₂O₃ were 5.3% from measured ones in r²SCAN (root mean square, with the stretches' anharmonicity taken out), which just misses our bar of 5%. This defect's two were 8% low and 5% high. HSE06's gap of amorphous InGaZnO₄ is 21% under measured ones, and DD-PBE0's and HISS's are 8 to 9% over.", "cell": {"atoms": "In7 Ga21 Zn42 O84", "side_Å": 12.47, "film's_density_g/cm³": 5.44}, "site": "cell 4, site 70 (Ga2Zn2), an O that was chosen at random, apart from its cell's others, but its defect then led to a lower form of the cell, in which it needn't be a typical one", "that_O_in_the_perfect_film": {"its_metals_(and_how_many_O_each_has)": "Ga at 1.82 Å (4 O), Ga at 1.96 Å (5 O), Zn at 2.07 Å (5 O), Zn at 2.29 Å (5 O)", "Bader_charge_e": -1.31, "electron's_potential_energy_over_the_mean_at_O_eV": 0.0, "atoms_within_3.5_Å_xyz": "O 0.00 0.00 0.00; Ga 0.34 -0.10 1.79; Ga 1.46 0.12 -1.30; Zn -0.74 1.91 -0.26; Zn -1.02 -1.82 -0.94; O 0.78 -1.70 -1.79; O 0.48 1.63 -1.99; O 2.64 0.72 0.10; O -2.04 1.62 1.18; O -1.07 -0.98 2.55; O -2.51 -1.68 0.21; O 1.87 -1.23 2.10; Zn -2.73 -0.28 1.57; O 0.85 1.45 2.70; O 0.75 3.18 0.25"}, "cell's_gap_eV": {"r²SCAN": 1.5, "HSE06": 2.7, "DD-PBE0": 3.77, "HISS": 3.6, "HSE06, relaxed": 2.73}, "calculated_static_permittivity_in_the_correction": 11.7, "charges": [{"charge": "+1", "starting_structures": "28", "hydrogen_is": "H on metal", "hydrogen": [{"nearest_O_Å": 2.508, "its_metals": "Ga at 1.59 Å (3 O), Zn at 2.05 Å (4 O)", "Bader_charge_e": -0.45}], "from_the_chosen_site_Å": 0.42, "film's_change": {"furthest_move": "Zn by 1.62 Å", "move_over_0.5_Å": "1 Zn and 1 O", "bonds_broken": "1 Ga–O and 3 Zn–O", "bonds_made": "1 Ga–O and 3 Zn–O"}, "atoms_within_3.5_Å_xyz": "H 0.00 0.00 0.00; Ga 0.37 -0.36 1.50; Zn -0.85 1.81 -0.46; Ga 1.69 -0.21 -1.80; O 0.51 1.21 -2.14; O -2.13 1.28 0.90; O 2.70 0.32 -0.34; O -0.99 -1.23 2.35; O 0.88 -1.94 -1.89; O 1.80 -1.57 1.55; O 0.89 1.17 2.46; Zn -0.91 -2.42 -1.26; O 0.79 2.88 0.01; O -2.24 -2.03 -0.04; Zn -2.66 -0.68 1.35", "H's_wavenumbers_cm⁻¹": [1786, 796, 692], "formation_energy_eV": {"r²SCAN": 3.04, "HSE06": 3.11, "DD-PBE0": 3.58, "HISS": 3.62, "HSE06, relaxed": 3.13}, "of_which_the_images'_correction_in_r²SCAN_eV": 0.07, "to_add_for_a_free_energy_eV": {"note": "Those two gases can't be in equilibrium together. In H₂, water sets a far lower potential for O, which wasn't calculated."}}, {"charge": "0", "starting_structures": "10, of which 8 gave electrons to the conduction band", "hydrogen_is": "H on metal", "hydrogen": [{"nearest_O_Å": 2.558, "its_metals": "Ga at 1.59 Å (3 O), Ga at 2.09 Å (3 O)", "Bader_charge_e": -0.44}], "trapped_electrons": {"of_the_highest_filled_level": "Ga with 3 O has 23% (and gains 0.53 e), In with 4 O has 10% (and gains 0.20 e), Zn with 3 O has 6% (and gains 0.10 e)", "closest_of_those_metals": "Ga–In at 3.20 Å, against 3.35 in the perfect film"}, "from_the_chosen_site_Å": 0.28, "film's_change": {"furthest_move": "O by 2.37 Å", "move_over_0.5_Å": "1 O and 1 Zn", "bonds_broken": "2 Ga–O and 2 Zn–O", "bonds_made": "2 Zn–O"}, "trapped_electrons'_Kohn–Sham_level_eV": {"r²SCAN": -0.67, "HSE06": -1.35, "DD-PBE0": -2.32, "HISS": -1.96, "HSE06, relaxed": -1.28}, "formation_energy_eV": {"r²SCAN": 5.02, "HSE06": 4.96, "DD-PBE0": 5.01, "HISS": 5.22, "HSE06, relaxed": 4.95}}, {"charge": "−1", "starting_structures": "72, of which 35 gave electrons to the conduction band, 6 trapped their charge elsewhere in the film and 7 went to another place or bonding", "hydrogen_is": "H on metal", "hydrogen": [{"nearest_O_Å": 2.501, "its_metals": "Ga at 1.56 Å (3 O), Zn at 2.20 Å (4 O)", "Bader_charge_e": -0.43}], "trapped_electrons": {"of_the_highest_filled_level": "Zn with 3 O has 16% (and gains 0.46 e), In with 5 O has 14% (and gains 0.46 e), Zn with 3 O has 10% (and gains 0.27 e)", "closest_of_those_metals": "Zn–Zn at 2.58 Å, against 4.10 in the perfect film"}, "from_the_chosen_site_Å": 0.42, "film's_change": {"furthest_move": "Zn by 1.05 Å", "move_over_0.5_Å": "5 Zn, 3 O, 1 In and 1 Ga", "bonds_broken": "1 Ga–O and 4 Zn–O", "bonds_made": "5 Zn–O"}, "atoms_within_3.5_Å_xyz": "H 0.00 0.00 0.00; Ga 0.41 -0.30 1.48; Zn -0.94 1.90 -0.58; Ga 1.63 -0.18 -1.74; O 0.41 1.23 -2.14; O 2.61 0.28 -0.19; O -2.22 1.35 0.77; O -1.05 -1.08 2.28; O 0.75 -1.80 -1.94; O 0.91 1.25 2.43; Zn -2.58 -0.63 1.13; Zn -0.56 -2.84 -0.78; O 1.84 -1.55 1.80; O 0.64 2.97 0.00; O -2.18 -2.14 -0.08", "H's_wavenumbers_cm⁻¹": [1906, 792, 649], "trapped_electrons'_Kohn–Sham_level_eV": {"r²SCAN": -0.57, "HSE06": -1.28, "DD-PBE0": -2.24, "HISS": -1.83, "HSE06, relaxed": -1.3}, "formation_energy_eV": {"r²SCAN": 4.02, "HSE06": 3.61, "DD-PBE0": 3.24, "HISS": 3.64, "HSE06, relaxed": 3.57}, "of_which_the_images'_correction_in_r²SCAN_eV": 0.12, "to_add_for_a_free_energy_eV": {"note": "Those two gases can't be in equilibrium together. In H₂, water sets a far lower potential for O, which wasn't calculated."}}], "level_(+1/−1)_from_the_conduction_edge_eV": {"r²SCAN": 0.49, "HSE06": 0.25, "DD-PBE0": -0.17, "HISS": 0.01, "HSE06, relaxed": 0.22}, "stable_charge_at_the_conduction_edge,_before_any_hop": {"r²SCAN": "+1", "HSE06": "+1", "DD-PBE0": "−1", "HISS": "+1", "HSE06, relaxed": "+1"}, "those_methods_agree_on_it": false, "repeats": [{"method": "Exact exchange with RPA correlation in our DFT code, on r²SCAN's orbitals, with a screening cutoff of 200 eV and at the same k-point and structures. The program warns of so coarse a mesh, but in one InGaZnO₄ cell a 2×2×2 one moved a level and two barriers by under 0.01 eV (about 1% of a barrier). The gap and the edge are G₀W₀'s, on r²SCAN, with a 2×2×2 mesh and a screening cutoff of 100 eV, and the images' correction is r²SCAN's.", "cell's_gap_eV": 3.27, "level_(+1/−1)_from_the_conduction_edge_eV": -0.1}], "notes": ["Adding this defect and undoing it lowered the cell by 0.83 eV in r²SCAN, so the search began again from the lower cell, in which the chosen O may have moved, and all values are counted from that."], "note_on_the_runs": "A run of rough relaxations has up to four, with the time of all and the steps of the longest.", "run_times": ["rough r²SCAN relaxations of a search, in our DFT code, 42 runs (154 atoms): 46 to 630 s each on 8 vCPUs (AMD EPYC).", "relaxations with a learned potential, and not DFT, 4 runs (154 atoms): 3 to 5 s each on one shared H100.", "rough r²SCAN relaxations of a search, in our DFT code, 53 runs (154 atoms): 129 to 1,479 s each on 4 vCPUs (AMD EPYC, Intel Xeon).", "r²SCAN relaxation and single point, in our DFT code, 6 runs (154 atoms): 129 to 445 s each on 8 vCPUs (AMD EPYC).", "single points in HSE06, DD-PBE0, HISS, with the search for lower states, in our DFT code, 2 runs (154 atoms): 34 s each on one H200.", "HSE06 relaxation and single point, in our DFT code, 2 runs (154 atoms): 19 to 22 s each on one H200.", "r²SCAN force constants by finite differences, in our DFT code, 3 runs (154 atoms): 122 to 408 s each on 8 vCPUs (AMD EPYC, Intel Xeon).", "single points in HSE06, DD-PBE0, HISS, with the search for lower states, in our DFT code, 2 runs (154 atoms): 53 to 123 s each on one H100.", "HSE06 relaxation and single point, in our DFT code, 2 runs (154 atoms): 35 to 54 s each on one H100.", "the molecule O₂ in each method, in our DFT code (2 atoms): 270 s on 8 vCPUs (AMD EPYC).", "the molecule H₂ in each method, in our DFT code (2 atoms): 46 s on one H200.", "single point with r²SCAN, then GW, in our DFT code (154 atoms): 36 s on one H100.", "single point with r²SCAN, then the RPA, in our DFT code (154 atoms): 70 s on one H200.", "single point with r²SCAN, then the RPA, in our DFT code (154 atoms): 84 s on one H100.", "single points in r²SCAN, HSE06, DD-PBE0, HISS, with the search for lower states, in our DFT code (154 atoms): 93 s on one H200.", "single points in HSE06, with the search for lower states, in our DFT code (154 atoms): 30 s on one H200.", "r²SCAN relaxation and single point, in our DFT code (154 atoms): 20 s on one H200."]}